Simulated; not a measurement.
{"formula": "Zn2AlSb(OH)12", "space_group": "P-3", "property": "spin–orbit splittings at the band edges", "method": {"name": "r²SCAN with spin–orbit coupling", "program": "dft", "known_error": "In our tests on 11 semiconductors with no atom heavier than tellurium, r²SCAN's split-off energies were typically 5% under the measured ones (in Carrier and Wei, arXiv:cond-mat/0403409), while its gaps are usually too narrow, and its spin splittings have had only one test against measurement (Sakano et al., arXiv:1205.3005)."}, "notes": ["The bands, and so the gap, were made self-consistent with spin–orbit coupling, with no atom moved.", "The crystal has an inversion, which with time reversal keeps every level twofold, so no band's spins are split.", "The remaining notes are on the crystal's structure and ground state.", "The gap in r²SCAN+rVV10 is typically 20 to 30% too narrow, by our tests."], "values": {"r²SCAN_gap_without_the_coupling_eV": 3.46, "r²SCAN_gap_with_the_coupling_eV": 3.46, "valence_top_at": "H", "conduction_bottom_at": "Γ", "valence_spin_splitting_meV": 0, "valence_spin_splitting_coefficient_α_eV_Å": 0, "conduction_spin_splitting_meV": 0, "conduction_spin_splitting_coefficient_α_eV_Å": 0}, "structure": {"cell": {"a": 5.361, "c": 9.74}, "sites": [["Zn", "2d", "1/3", "2/3", 0.0096], ["Al", "1a", 0, 0, 0], ["Sb", "1b", 0, 0, 0.5], ["O", "6g", 0.0045, 0.3071, 0.8983], ["O", "6g", 0.1315, 0.3398, 0.6198], ["H", "6g", 0.0325, 0.3118, 0.7992], ["H", "6g", 0.12, 0.6578, 0.6142]], "relaxed_in": "r²SCAN+rVV10", "starting_structure": "a calculated one from the Materials Project"}, "ground_state": {"method": "r²SCAN+rVV10", "program": "dft", "energy_above_hull_meV_per_atom": 4, "magnetic_order": "none"}, "notes_on_the_results": {"notes": ["Without the coupling, neither edge is a threefold level that lies clear of the other bands, so no split-off energy is given."]}, "run_times": {"this_property": ["r²SCAN single point, 2 runs (28 atoms): 5 s (48 k-points) and 15 s (196 k-points) on 4 vCPUs (Intel Xeon 6975P-C).", "r²SCAN single point with band energies, 2 runs (28 atoms, 48 k-points): 5 s (bands at 10 k-points) and 19 s (bands at 65 k-points) on 4 vCPUs.", "r²SCAN+SOC single point with band energies (28 atoms, 48 k-points, with a search for the band edges over many further k-points): 17 s on 16 vCPUs (Intel Xeon).", "Together these used 7.5 vCPU-minutes."]}}